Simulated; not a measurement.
{"material": "amorphous SiO₂/largely crystalline HfO₂ with an oxide layer of 50% Ge and 50% Nb", "family": "dipole layers between amorphous silica and largely crystalline hafnia", "design": {"dopant": "Nb", "codopant": "Ge", "share": 50}, "added_cations_1e14_per_cm2": {"Ge": 3.63, "Nb": 3.63}, "method": "Learned potentials made this structure. NEP89 quenched the two films, and PET-MAD relaxed them, and then, with every mass set to 25 u, melted the middle of the stack at 5000 K, held it at 3200 K for 4.5 ps, cooled it to 1400 K in 9 ps and then to 100 K, and relaxed it. r²SCAN at 500 eV (PAW, Γ point, dipole correction) then relaxed it for up to 12 steps, towards 0.12 eV/Å. Atoms tagged 0 stayed where the potentials put them, and those tagged 2 moved as one body. The undoped stacks' and crystalline oxides' values were calculated beforehand in the DFT code, with the same PAW files. A threshold shift is the vacuum step of a blank, which is the same stack with a layer of HfO₂, less this stack's.", "check_against_measurements": "This method missed its check: for six elements, differences between mean shifts were 0.32 V off, where 0.25 was allowed and predicting no change gives 0.44. That supports a large change's direction, and not its size. The other quantities are unchecked. No measured shift was compared for Ge. No measured shift was compared for Nb.", "limits": "There is no silicon channel, gate metal or fixed charge, and the layer was put at the interface by hand. The potentials have no explicit long-range electrostatics. PET-MAD's energies favour large dipoles more than r²SCAN's do, so it probably exaggerates differences between layers. The slab's free faces can set its gap. The melt's height is fixed by an assumed volume for each oxide, which the added thickness mostly repeats.", "note": "This is one small glass. Its step scatters from glass to glass by 0.6 to 1.2 V, depending on the layer, so only the mean of many is a prediction. A state's shares are as the DFT code divides it among the atoms, and another division would give other shares.", "zero_of_the_shifts": "The blank only adds HfO₂ to HfO₂, which should shift nothing, yet its vacuum step lies 0.26 ± 0.05 V from that of the stack with no layer, for an unknown cause. So the zero of these shifts is unsure by about that much, and those from the blank were mostly more negative than the measured ones. This layer's mean shift is negative from the blank and positive from the stack with no layer, so the calculation doesn't show which way it moves a threshold.", "threshold_shift_of_all_cells_V": {"mean": -0.135, "standard_error": 0.064, "cells": 125, "mean_from_the_stack_with_no_layer": 0.124}, "r2SCAN": {"vacuum_step_hafnia_less_silica_eV": -1.617, "slab_gap_eV": 3.483, "highest_filled_state_shares": {"O": 0.96, "Si": 0.03, "Hf": 0.0, "Ge": 0.0, "Nb": 0.01}, "lowest_empty_state_shares": {"O": 0.33, "Si": 0.0, "Hf": 0.06, "Ge": 0.01, "Nb": 0.6}, "threshold_shift_V": 0.024, "largest_force_left_eV_per_angstrom": 0.093, "dopants": {"Ge": {"effective_coordination_number": 3.98, "oxygen_bond_angstrom": 1.755, "share_of_its_oxygens_on_Si": 0.29, "share_of_its_oxygens_on_Hf": 0.21}, "Nb": {"effective_coordination_number": 4.94, "oxygen_bond_angstrom": 1.931, "share_of_its_oxygens_on_Si": 0.17, "share_of_its_oxygens_on_Hf": 0.5}}, "Si_O_Si_bridges": 44, "oxygens_on_one_Si": 8, "O_O_bonds": 0}, "structure_from_the_learned_potentials": {"cell_angstrom": [10.5, 10.5, 30.0], "elements": "O O O Si O O Si O O Si Si Si O O Si Si O Si O Si O Si Si Si O O Si O Si O O O Si Si O O Si O O Si O O Si O O O O O O O O O O Si O Si Si O O Si O O O O O O O O Si O O O O O O O Hf Hf Hf Hf Hf Hf O Hf O Hf O O O O Hf O Hf O O O Hf O O Hf O O O O O O Hf Hf O O O O Hf Hf O O O O O O O O O O Hf O O O O O Hf Hf Hf Hf O Hf O Hf O O O O O Hf Ge O Nb O Ge Ge O O Nb O O O O Ge Nb O O O O O O O O Nb O O", "tags": "10010000100000111011110111110010001010000100001011110011000110000111010121122221211111121222112222112211111121212121211121222121221122221212122111111111111111111111111111", "positions_angstrom": [[0.924, 0.236, 13.015], [1.394, 6.51, 7.713], [8.62, 4.161, 5.456], [0.731, 5.956, 10.941], [8.257, 10.079, 8.995], [5.277, 7.773, 5.927], [3.845, 8.242, 6.495], [9.301, 0.424, 6.894], [5.031, 8.242, 10.522], [4.896, 7.31, 9.206], [1.675, 0.043, 9.081], [8.517, 4.153, 8.583], [9.757, 8.275, 7.627], [2.667, 0.768, 8.044], [8.228, 9.602, 10.577], [6.897, 1.85, 11.327], [5.564, 1.996, 12.255], [6.628, 7.547, 6.781], [4.486, 5.809, 9.638], [2.291, 0.361, 12.187], [4.011, 2.05, 10.131], [5.175, 7.338, 11.895], [4.367, 3.67, 6.498], [3.943, 8.885, 13.897], [9.504, 9.677, 11.609], [8.788, 6.041, 12.204], [7.858, 6.397, 10.946], [2.526, 6.313, 16.92], [2.022, 5.938, 6.33], [6.277, 7.185, 8.348], [7.913, 7.995, 10.536], [3.202, 4.806, 6.364], [3.911, 0.792, 7.033], [8.727, 9.536, 7.545], [6.526, 2.488, 9.86], [3.847, 7.892, 8.099], [10.042, 9.894, 13.135], [3.892, 2.138, 6.075], [4.679, 3.568, 8.088], [0.535, 7.675, 8.433], [0.061, 2.708, 6.624], [0.108, 4.556, 11.549], [7.195, 4.681, 6.126], [7.486, 8.92, 6.713], [1.434, 8.998, 8.677], [0.747, 5.16, 5.613], [8.043, 2.85, 11.95], [3.81, 9.864, 6.253], [0.026, 6.888, 9.791], [7.254, 0.269, 11.215], [5.272, 8.17, 13.259], [2.884, 1.842, 12.475], [7.202, 4.192, 7.664], [10.064, 4.243, 6.275], [6.352, 6.275, 11.581], [3.569, 5.383, 10.905], [5.148, 2.332, 9.016], [7.341, 6.294, 6.065], [0.371, 0.977, 8.88], [4.122, 2.488, 11.684], [2.081, 0.081, 10.624], [2.702, 7.331, 5.741], [9.688, 4.899, 7.726], [8.979, 2.593, 8.7], [5.714, 4.137, 5.648], [2.09, 5.346, 10.31], [4.024, 4.077, 11.708], [8.166, 5.168, 9.855], [9.943, 1.676, 7.748], [3.775, 6.533, 12.028], [5.21, 1.019, 8.029], [3.385, 9.815, 12.709], [9.974, 0.824, 24.544], [9.627, 5.174, 17.004], [2.92, 1.821, 20.563], [1.225, 3.218, 22.529], [2.977, 4.635, 23.01], [1.225, 1.972, 24.116], [8.23, 7.217, 24.12], [9.888, 5.571, 19.027], [6.477, 4.636, 23.009], [8.318, 2.92, 20.465], [8.39, 4.794, 14.379], [8.184, 8.139, 20.441], [6.74, 4.804, 16.652], [2.916, 0.266, 19.263], [2.929, 7.079, 20.49], [8.236, 8.466, 22.537], [9.988, 4.349, 20.853], [1.226, 5.745, 22.729], [9.977, 9.881, 23.022], [1.228, 8.467, 22.536], [1.241, 3.067, 20.408], [4.313, 9.317, 18.609], [9.98, 8.513, 24.499], [2.976, 8.515, 24.492], [8.226, 1.97, 24.114], [2.974, 3.267, 24.485], [4.462, 9.673, 15.174], [4.782, 0.146, 16.797], [9.975, 3.266, 24.49], [4.725, 0.497, 22.726], [8.02, 6.74, 18.846], [1.1, 7.064, 12.051], [6.409, 7.017, 20.696], [8.15, 4.306, 19.055], [4.656, 8.142, 20.305], [2.736, 5.68, 18.938], [4.728, 5.749, 22.721], [3.069, 4.339, 20.664], [6.474, 3.266, 24.48], [4.792, 1.268, 18.928], [2.974, 9.883, 23.019], [6.745, 0.369, 19.19], [2.981, 6.072, 24.538], [6.544, 1.869, 20.697], [8.228, 0.493, 22.73], [0.08, 0.908, 16.195], [10.138, 2.87, 13.818], [1.04, 6.843, 18.858], [2.976, 0.827, 24.541], [8.374, 1.549, 18.921], [1.224, 0.495, 22.732], [4.723, 3.223, 22.526], [6.476, 9.884, 23.018], [6.388, 9.545, 20.747], [6.478, 6.073, 24.537], [3.365, 4.078, 17.573], [8.232, 3.217, 22.528], [8.228, 5.746, 22.726], [9.973, 0.306, 19.346], [4.773, 2.854, 20.379], [4.724, 1.972, 24.11], [4.729, 7.219, 24.116], [9.977, 6.071, 24.542], [9.978, 4.632, 23.014], [10.091, 1.789, 20.737], [1.228, 7.218, 24.121], [6.411, 4.429, 20.916], [6.479, 8.515, 24.49], [3.036, 9.564, 20.893], [4.727, 8.471, 22.534], [6.474, 0.826, 24.539], [1.133, 8.148, 20.418], [9.526, 1.695, 14.999], [8.403, 9.518, 19.018], [2.352, 4.954, 15.774], [5.148, 2.095, 16.196], [1.409, 1.776, 16.924], [1.179, 7.345, 13.747], [4.113, 4.633, 15.201], [6.601, 10.432, 17.284], [9.167, 4.151, 12.763], [1.488, 3.229, 15.998], [9.016, 0.323, 14.018], [2.788, 0.725, 17.114], [2.718, 7.914, 14.347], [8.392, 4.392, 16.095], [6.543, 5.565, 19.327], [9.867, 7.045, 20.619], [1.096, 4.358, 18.891], [1.132, 5.756, 14.502], [9.99, 9.578, 20.954], [1.059, 1.705, 18.68], [4.811, 6.399, 18.876], [10.389, 8.523, 13.966], [5.515, 3.853, 18.717], [5.068, 3.806, 16.738], [1.169, 9.639, 19.014], [8.407, 2.602, 16.003]]}, "structure_after_r2SCAN": {"cell_angstrom": [10.5, 10.5, 30.0], "elements": "O O O Si O O Si O O Si Si Si O O Si Si O Si O Si O Si Si Si O O Si O Si O O O Si Si O O Si O O Si O O Si O O O O O O O O O O Si O Si Si O O Si O O O O O O O O Si O O O O O O O Hf Hf Hf Hf Hf Hf O Hf O Hf O O O O Hf O Hf O O O Hf O O Hf O O O O O O Hf Hf O O O O Hf Hf O O O O O O O O O O Hf O O O O O Hf Hf Hf Hf O Hf O Hf O O O O O Hf Ge O Nb O Ge Ge O O Nb O O O O Ge Nb O O O O O O O O Nb O O", "tags": "10010000100000111011110111110010001010000100001011110011000110000111010121122221211111121222112222112211111121212121211121222121221122221212122111111111111111111111111111", "positions_angstrom": [[0.937, 0.233, 13.013], [1.394, 6.51, 7.713], [8.62, 4.161, 5.456], [0.744, 5.96, 10.925], [8.257, 10.079, 8.995], [5.277, 7.773, 5.927], [3.845, 8.242, 6.495], [9.301, 0.424, 6.894], [5.036, 8.238, 10.525], [4.896, 7.31, 9.206], [1.675, 0.043, 9.081], [8.517, 4.153, 8.583], [9.757, 8.275, 7.627], [2.667, 0.768, 8.044], [8.227, 9.61, 10.574], [6.89, 1.846, 11.33], [5.558, 1.985, 12.259], [6.628, 7.547, 6.781], [4.502, 5.808, 9.639], [2.297, 0.375, 12.177], [4.008, 2.055, 10.127], [5.189, 7.336, 11.898], [4.367, 3.67, 6.498], [3.946, 8.907, 13.873], [9.523, 9.702, 11.574], [8.821, 6.067, 12.188], [7.873, 6.406, 10.944], [2.452, 6.377, 16.902], [2.022, 5.938, 6.33], [6.277, 7.185, 8.348], [7.921, 8.005, 10.537], [3.202, 4.806, 6.364], [3.911, 0.792, 7.033], [8.727, 9.536, 7.545], [6.522, 2.483, 9.863], [3.847, 7.892, 8.099], [10.039, 9.917, 13.105], [3.892, 2.138, 6.075], [4.679, 3.568, 8.088], [0.535, 7.675, 8.433], [0.061, 2.708, 6.624], [0.108, 4.562, 11.519], [7.195, 4.681, 6.126], [7.486, 8.92, 6.713], [1.434, 8.998, 8.677], [0.747, 5.16, 5.613], [8.031, 2.85, 11.947], [3.81, 9.864, 6.253], [0.026, 6.882, 9.779], [7.251, 0.268, 11.218], [5.272, 8.174, 13.26], [2.871, 1.862, 12.464], [7.202, 4.192, 7.664], [10.064, 4.243, 6.275], [6.376, 6.282, 11.594], [3.586, 5.382, 10.903], [5.148, 2.332, 9.016], [7.341, 6.294, 6.065], [0.371, 0.977, 8.88], [4.125, 2.488, 11.68], [2.083, 0.08, 10.62], [2.702, 7.331, 5.741], [9.688, 4.899, 7.726], [8.979, 2.593, 8.7], [5.714, 4.137, 5.648], [2.108, 5.343, 10.312], [4.054, 4.079, 11.702], [8.163, 5.161, 9.861], [9.943, 1.676, 7.748], [3.792, 6.527, 12.028], [5.21, 1.019, 8.029], [3.415, 9.847, 12.682], [9.909, 0.839, 24.516], [9.572, 5.209, 16.977], [2.849, 1.864, 20.524], [1.16, 3.232, 22.5], [2.912, 4.649, 22.981], [1.16, 1.987, 24.088], [8.165, 7.231, 24.091], [9.82, 5.625, 18.997], [6.412, 4.65, 22.981], [8.248, 2.969, 20.432], [8.381, 4.824, 14.331], [8.115, 8.184, 20.41], [6.708, 4.827, 16.609], [2.869, 0.312, 19.233], [2.863, 7.126, 20.459], [8.171, 8.481, 22.508], [9.922, 4.385, 20.815], [1.161, 5.76, 22.701], [9.912, 9.895, 22.994], [1.163, 8.481, 22.508], [1.177, 3.115, 20.373], [4.279, 9.382, 18.592], [9.915, 8.528, 24.47], [2.911, 8.53, 24.464], [8.161, 1.984, 24.086], [2.909, 3.282, 24.456], [4.445, 9.708, 15.152], [4.742, 0.22, 16.749], [9.91, 3.28, 24.461], [4.66, 0.511, 22.697], [7.941, 6.801, 18.816], [1.127, 7.079, 12.021], [6.344, 7.047, 20.692], [8.081, 4.365, 19.03], [4.595, 8.188, 20.278], [2.67, 5.744, 18.907], [4.663, 5.764, 22.693], [3.013, 4.381, 20.63], [6.408, 3.281, 24.452], [4.729, 1.335, 18.893], [2.909, 9.898, 22.99], [6.681, 0.424, 19.164], [2.916, 6.087, 24.509], [6.475, 1.917, 20.667], [8.163, 0.507, 22.702], [0.077, 0.943, 16.12], [10.155, 2.893, 13.77], [0.969, 6.911, 18.83], [2.91, 0.841, 24.512], [8.308, 1.61, 18.898], [1.159, 0.509, 22.703], [4.658, 3.237, 22.498], [6.41, 9.898, 22.989], [6.318, 9.579, 20.721], [6.412, 6.087, 24.508], [3.312, 4.139, 17.538], [8.167, 3.232, 22.5], [8.163, 5.76, 22.697], [9.91, 0.367, 19.321], [4.707, 2.901, 20.337], [4.659, 1.987, 24.082], [4.664, 7.234, 24.087], [9.912, 6.085, 24.513], [9.912, 4.647, 22.986], [10.033, 1.83, 20.714], [1.163, 7.232, 24.092], [6.346, 4.465, 20.882], [6.414, 8.529, 24.461], [2.98, 9.604, 20.861], [4.662, 8.486, 22.505], [6.408, 0.841, 24.51], [1.063, 8.204, 20.384], [9.513, 1.728, 14.936], [8.336, 9.582, 19.007], [2.297, 5.014, 15.755], [5.072, 2.17, 16.134], [1.368, 1.832, 16.887], [1.162, 7.38, 13.712], [4.064, 4.728, 15.18], [6.552, 10.522, 17.252], [9.168, 4.161, 12.723], [1.425, 3.298, 15.981], [9.002, 0.35, 13.969], [2.74, 0.777, 17.096], [2.705, 7.948, 14.309], [8.362, 4.422, 16.039], [6.472, 5.622, 19.303], [9.796, 7.087, 20.587], [1.042, 4.428, 18.871], [1.081, 5.8, 14.476], [9.923, 9.615, 20.921], [0.976, 1.784, 18.63], [4.759, 6.474, 18.834], [10.362, 8.537, 13.928], [5.449, 3.921, 18.679], [5.015, 3.878, 16.689], [1.109, 9.71, 18.997], [8.4, 2.631, 15.953]]}, "run_times": ["melt and quench of 2 cells with the learned potential PET-MAD, 64 runs (170 atoms): 2,487 to 5,472 s each on 4 vCPUs (AMD EPYC, Intel Xeon).", "r²SCAN relaxation, 128 runs (170 atoms): 121 to 1,749 s each on 16 vCPUs (AMD EPYC, Intel Xeon).", "HSE06 single point, 4 runs (170 atoms): 461 to 986 s each on 16 vCPUs (AMD EPYC, Intel Xeon)."]}